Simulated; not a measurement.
{"material": "Mo₃S₄ on Ge(001)", "family": "metallic compounds on silicon and germanium", "design": {"semiconductor": "Ge", "face": "(001)", "contact": "Mo3S4"}, "name": "Mo₃S₄ on Ge(001)", "semiconductor": "Ge", "semiconductor_face": "(001)", "contact": "Mo3S4", "contact_structure": "relaxed from COD 1539033", "contact_space_group": "R-3", "spin": "none, so any magnetic order is left out", "terminating_element": null, "segregated_element": null, "method": "Periodic cells of alternating semiconductor and contact, each with two interfaces and its own orientation of the contact, which takes the strain. The learned potential PET-MAD chose each cell's endings and arrangement. Our DFT code then relaxed all but the semiconductor's middle in r²SCAN (PAW, 480 eV). A barrier joins r²SCAN's Fermi level to the bulk's HSE06 band edges through the electrostatic potential in that middle, with spin–orbit coupling in the valence edge. It and the interface energy are means of the cell's two interfaces. The interface energy is against the bulk semiconductor and the strained contact, whose strain energy is the learned potential's, at the chemical potentials given, which are in the middle of any range that is left free, and against the pure element for any added atoms. That with no reservoir has each cell at the potentials that favour it least, of those that the two crystals allow. A relaxation has settled once its forces are under 0.12 eV/Å and the next step promises under 0.03 eV, or once they are under 0.35 eV/Å and two steps have gained under 0.03 eV.", "check_against_measurements": {"summary": "This method failed its comparison with measurements on such contacts. Against published barriers of 12 compound contacts on Si and Ge, half of them sputtered nitrides and most with one reading, it was 0.30 eV off (root mean square). The difference between two contacts was 0.36 eV off, which is worse than the 0.26 eV of predicting none, and had the right sign in only 7 of 18 pairs that differ by 0.2 eV or more. Three of the nitrides, including the worst miss, had an amorphous layer at the interface, which the calculation lacks, but it fails without them too. SiGe and interface energies are unchecked. So these values are this method's, and aren't known to be a real contact's.", "properties": {}}, "known_limit": "In the comparison with measurements, six of the seven contacts on Ge whose electron barriers were calculated under 0.35 eV measure 0.49 to 0.60 eV. So a low calculated electron barrier on Ge, or a high one for holes, is probably not a real contact's.", "notes": ["every interface is clean and at 0 K; the search lets the outer 3 to 4 Å of each crystal mix, which for a reactive metal can take up most or all of the contact, as that may be only 11 Å thick", "the search is short and can miss the lowest arrangement, and the barriers have no image lowering or band bending", "the k-mesh is shifted to leave out the zone's centre, so states at a band's very edge aren't sampled; a negative barrier means that the Fermi level lies in the band, and its size is rough", "VASP supplied the band edges' small steps from the k-mesh to the true extrema, and the spin–orbit shift"], "caution": "Some of these results are doubtful; see the notes after them.", "electron_barrier_eV": 0.63, "hole_barrier_eV": 0.02, "hse06_band_gap_eV": 0.65, "interface_energy_J_per_m2": 0.74, "interface_energy_with_no_reservoir_J_per_m2": 0.84, "values_are": "means over the cells", "cells_without_a_result": 0, "barrier_standard_error_eV": 0.1, "barrier_standard_error_is": "from the 0.14 eV by which such a contact's cells usually scatter", "chemical_potentials_against_the_elements_eV": {"Ge": 0.0, "Mo": -0.92, "S": -0.69}, "cells": [{"contact_face": "(10-11)", "contact_strains_percent": [-0.8, -3.0], "area_angstrom2": 80.5, "formula": "Ge89Mo24S33", "electron_barrier_eV": 0.58, "hole_barrier_eV": 0.07, "interface_energy_J_per_m2": 0.75, "rough_electron_barriers_at_the_semiconductors_upper_and_lower_faces_from_the_field_in_its_middle_eV": [0.46, 0.7], "k_mesh": [4, 4, 1], "largest_force_eV_per_angstrom": 0.067, "relaxation_settled": true, "thickest_mixed_layer_angstrom": 0.4, "contact_atoms": 57, "contact_atoms_over_3.6_angstrom_from_the_semiconductors": 40, "structure_from_the_learned_potential": {"lattice_angstrom": [[4.013, 8.027, 0.0], [-8.027, 4.013, 0.0], [1.396, -1.047, 38.866]], "species": ["S", "S", "Mo", "Mo", "Mo", "Mo", "Mo", "Mo", "Mo", "Mo", "S", "S", "S", "S", "S", "Mo", "Mo", "S", "S", "S", "Ge", "Ge", "Ge", "Ge", "Ge", "Ge", "Ge", "Ge", "Ge", "Ge", "Ge", "Ge", "Ge", "Ge", "Ge", "Ge", "Ge", "Ge", "Ge", "Ge", "Ge", "Ge", "Ge", "Ge", "Ge", "Ge", "Ge", "Ge", "Ge", "Ge", "Ge", "Ge", "Ge", "Ge", "Ge", "Ge", "Ge", "Ge", "Ge", "Ge", "Ge", "Ge", "Ge", "Ge", "Ge", "Ge", "Ge", "Ge", "Ge", "Ge", "Ge", "Ge", "Ge", "Ge", "Ge", "Ge", "Ge", "Ge", "Ge", "Ge", "Ge", "Ge", "Ge", "Ge", "Ge", "Ge", "Ge", "Ge", "Ge", "Ge", "Ge", "Ge", "Ge", "Ge", "Ge", "Ge", "Ge", "Ge", "Ge", "Ge", "Ge", "Ge", "Ge", "Ge", "Ge", "Ge", "Ge", "S", "Ge", "Ge", "S", "S", "S", "Mo", "Mo", "S", "S", "S", "S", "S", "Mo", "Mo", "Mo", "Mo", "Mo", "Mo", "Mo", "Mo", "S", "S", "S", "S", "S", "S", "Mo", "Mo", "S", "S", "S", "S", "Mo", "Mo", "S", "S", "S", "S"], "cartesian_positions_angstrom": [[0.706, 6.122, -17.692], [-5.338, 4.007, -17.67], [-3.717, 7.811, -17.548], [-1.714, 1.807, -17.483], [-1.054, 4.482, -17.281], [-3.114, 10.461, -17.178], [1.895, 4.233, -16.658], [-4.103, 2.188, -16.541], [-3.48, 4.868, -16.387], [2.438, 6.858, -16.209], [0.171, 2.573, -16.194], [-1.886, 8.623, -16.114], [-4.683, 6.727, -15.502], [1.439, 8.897, -15.219], [-1.533, 5.634, -15.22], [-4.057, 8.976, -15.122], [-1.861, 3.225, -15.115], [-3.625, 11.376, -14.805], [-4.169, 3.549, -14.476], [1.628, 5.231, -14.426], [-0.253, 4.15, -13.145], [-0.596, 8.082, -12.895], [-3.198, 8.115, -12.797], [-7.297, 3.972, -12.56], [-4.792, 3.998, -12.364], [0.094, 2.15, -11.572], [-0.103, 6.06, -11.511], [-3.976, 6.154, -11.434], [-3.877, 9.961, -11.286], [-0.112, 9.921, -11.271], [-1.953, 2.001, -10.1], [1.976, 6.022, -10.106], [-6.006, 6.132, -9.992], [-2.014, 5.953, -9.951], [-2.001, 10.027, -9.726], [2.025, 8.024, -8.634], [-2.0, 3.95, -8.553], [2.002, 4.088, -8.549], [-5.997, 4.112, -8.496], [-2.011, 7.949, -8.461], [4.001, 8.05, -7.13], [0.041, 8.011, -7.125], [-0.002, 4.018, -7.119], [-3.99, 4.019, -7.093], [-4.033, 8.03, -7.085], [0.002, 10.022, -5.687], [-4.014, 6.023, -5.669], [-4.012, 10.053, -5.686], [-0.004, 2.015, -5.684], [0.008, 6.018, -5.683], [2.007, 6.02, -4.257], [-2.007, 2.007, -4.257], [-2.007, 6.02, -4.257], [-2.007, 10.033, -4.257], [-6.02, 6.02, -4.257], [2.007, 8.027, -2.838], [-2.007, 4.013, -2.838], [-2.007, 8.027, -2.838], [-6.02, 4.013, -2.838], [-6.02, 8.027, -2.838], [-4.013, 8.027, -1.419], [0.0, 0.0, -1.419], [0.0, 4.013, -1.419], [0.0, 8.027, -1.419], [-4.013, 4.013, -1.419], [-4.013, 10.033, 0.0], [0.0, 2.007, 0.0], [0.0, 6.02, 0.0], [0.0, 10.033, 0.0], [-4.013, 6.02, 0.0], [-2.007, 6.02, 1.419], [-2.007, 10.033, 1.419], [-6.02, 6.02, 1.419], [2.007, 6.02, 1.419], [-2.007, 2.007, 1.419], [-2.007, 8.027, 2.838], [-6.02, 4.013, 2.838], [-6.02, 8.027, 2.838], [2.007, 8.027, 2.838], [-2.007, 4.013, 2.838], [0.0, 4.013, 4.257], [0.0, 8.027, 4.257], [-4.013, 4.013, 4.257], [-4.013, 8.027, 4.257], [0.0, 0.0, 4.257], [-0.029, 6.02, 5.679], [0.008, 10.034, 5.668], [-4.03, 6.029, 5.701], [-3.995, 10.035, 5.68], [-0.004, 1.995, 5.692], [2.0, 5.982, 7.06], [-2.02, 1.954, 7.107], [-1.977, 10.096, 7.108], [-2.025, 6.078, 7.136], [-6.041, 5.98, 7.157], [-2.094, 3.997, 8.472], [1.983, 4.006, 8.508], [2.01, 7.929, 8.53], [-1.886, 8.145, 8.564], [-5.998, 3.995, 8.661], [-0.08, 4.041, 9.849], [-3.986, 8.078, 9.854], [-4.062, 11.905, 10.043], [-3.99, 3.936, 10.1], [0.118, 8.052, 10.103], [-3.304, 6.077, 11.16], [-0.545, 2.059, 11.184], [-4.386, 9.867, 11.238], [-0.746, 5.981, 11.276], [-3.455, 1.98, 11.65], [-1.234, 8.764, 12.961], [0.848, 2.385, 12.971], [-3.952, 6.648, 13.317], [-1.658, 2.727, 13.522], [-3.55, 9.057, 13.611], [1.975, 8.356, 13.729], [-0.959, 5.156, 13.62], [-2.918, 11.288, 14.01], [-3.686, 3.368, 14.651], [2.324, 5.407, 14.629], [-0.079, 1.139, 14.87], [-2.027, 7.185, 14.76], [0.504, 3.797, 14.989], [-1.468, 9.781, 15.167], [-2.509, 1.497, 15.748], [-4.464, 7.6, 15.719], [-1.86, 4.168, 15.973], [-3.872, 10.231, 16.059], [-6.246, 6.009, 16.164], [-0.252, 7.909, 16.211], [3.068, 8.176, 17.012], [-2.881, 6.162, 16.832], [0.168, 4.815, 17.164], [-1.894, 10.836, 17.331], [-0.318, 2.467, 17.269], [-2.331, 8.465, 17.298], [-2.697, 2.818, 17.794], [-4.729, 8.765, 17.792], [0.533, 2.14, 19.546], [-1.445, 8.238, 19.595], [-1.846, 2.474, 20.075], [-3.842, 8.521, 20.083], [1.681, 8.153, 20.162], [-4.29, 6.16, 20.035], [-1.234, 4.794, 20.352], [-3.3, 10.805, 20.567]]}, "structure_relaxed_in_r2scan": {"lattice_angstrom": [[4.013, 8.027, 0.0], [-8.027, 4.013, 0.0], [1.488, -0.933, 38.812]], "species": ["S", "S", "Mo", "Mo", "Mo", "Mo", "Mo", "Mo", "Mo", "Mo", "S", "S", "S", "S", "S", "Mo", "Mo", "S", "S", "S", "Ge", "Ge", "Ge", "Ge", "Ge", "Ge", "Ge", "Ge", "Ge", "Ge", "Ge", "Ge", "Ge", "Ge", "Ge", "Ge", "Ge", "Ge", "Ge", "Ge", "Ge", "Ge", "Ge", "Ge", "Ge", "Ge", "Ge", "Ge", "Ge", "Ge", "Ge", "Ge", "Ge", "Ge", "Ge", "Ge", "Ge", "Ge", "Ge", "Ge", "Ge", "Ge", "Ge", "Ge", "Ge", "Ge", "Ge", "Ge", "Ge", "Ge", "Ge", "Ge", "Ge", "Ge", "Ge", "Ge", "Ge", "Ge", "Ge", "Ge", "Ge", "Ge", "Ge", "Ge", "Ge", "Ge", "Ge", "Ge", "Ge", "Ge", "Ge", "Ge", "Ge", "Ge", "Ge", "Ge", "Ge", "Ge", "Ge", "Ge", "Ge", "Ge", "Ge", "Ge", "Ge", "Ge", "Ge", "S", "Ge", "Ge", "S", "S", "S", "Mo", "Mo", "S", "S", "S", "S", "S", "Mo", "Mo", "Mo", "Mo", "Mo", "Mo", "Mo", "Mo", "S", "S", "S", "S", "S", "S", "Mo", "Mo", "S", "S", "S", "S", "Mo", "Mo", "S", "S", "S", "S"], "cartesian_positions_angstrom": [[0.68, 6.064, -17.69], [-5.401, 3.947, -17.654], [-3.749, 7.729, -17.521], [-1.774, 1.744, -17.481], [-1.057, 4.398, -17.287], [-3.15, 10.392, -17.148], [1.877, 4.172, -16.633], [-4.205, 2.115, -16.541], [-3.498, 4.766, -16.375], [2.401, 6.795, -16.181], [0.13, 2.535, -16.204], [-1.947, 8.531, -16.098], [-4.708, 6.638, -15.489], [1.397, 8.847, -15.197], [-1.517, 5.548, -15.252], [-4.084, 8.874, -15.093], [-1.899, 3.132, -15.089], [-3.658, 11.24, -14.782], [-4.176, 3.459, -14.457], [1.622, 5.158, -14.39], [-0.253, 4.077, -13.117], [-0.783, 8.074, -12.574], [-3.325, 8.115, -12.746], [-7.334, 3.959, -12.531], [-4.831, 4.038, -12.368], [0.094, 2.132, -11.511], [-0.094, 5.967, -11.472], [-4.001, 6.148, -11.379], [-3.902, 9.969, -11.244], [-0.09, 10.025, -11.233], [-1.948, 2.016, -10.046], [1.969, 6.024, -10.054], [-6.015, 6.11, -9.933], [-2.026, 5.96, -9.922], [-2.014, 10.023, -9.704], [2.012, 8.028, -8.604], [-1.998, 3.964, -8.519], [1.986, 4.079, -8.515], [-5.996, 4.093, -8.468], [-2.013, 7.95, -8.448], [3.995, 8.044, -7.117], [0.033, 8.018, -7.108], [-0.006, 4.02, -7.091], [-3.992, 4.019, -7.073], [-4.036, 8.027, -7.076], [0.002, 10.023, -5.678], [-4.013, 6.022, -5.663], [-4.013, 10.048, -5.683], [-0.006, 2.01, -5.678], [0.007, 6.024, -5.673], [2.007, 6.02, -4.257], [-2.007, 2.007, -4.257], [-2.007, 6.02, -4.257], [-2.007, 10.033, -4.257], [-6.02, 6.02, -4.257], [2.007, 8.027, -2.838], [-2.007, 4.013, -2.838], [-2.007, 8.027, -2.838], [-6.02, 4.013, -2.838], [-6.02, 8.027, -2.838], [-4.013, 8.027, -1.419], [0.0, 0.0, -1.419], [0.0, 4.013, -1.419], [0.0, 8.027, -1.419], [-4.013, 4.013, -1.419], [-4.013, 10.033, 0.0], [0.0, 2.007, 0.0], [0.0, 6.02, 0.0], [0.0, 10.033, 0.0], [-4.013, 6.02, 0.0], [-2.007, 6.02, 1.419], [-2.007, 10.033, 1.419], [-6.02, 6.02, 1.419], [2.007, 6.02, 1.419], [-2.007, 2.007, 1.419], [-2.007, 8.027, 2.838], [-6.02, 4.013, 2.838], [-6.02, 8.027, 2.838], [2.007, 8.027, 2.838], [-2.007, 4.013, 2.838], [0.0, 4.013, 4.257], [0.0, 8.027, 4.257], [-4.013, 4.013, 4.257], [-4.013, 8.027, 4.257], [0.0, 0.0, 4.257], [-0.022, 6.016, 5.672], [0.008, 10.035, 5.658], [-4.027, 6.028, 5.696], [-3.995, 10.032, 5.669], [-0.006, 1.996, 5.68], [2.007, 5.985, 7.046], [-2.016, 1.964, 7.087], [-1.974, 10.096, 7.085], [-2.021, 6.064, 7.123], [-6.048, 5.988, 7.13], [-2.082, 3.993, 8.456], [1.989, 4.005, 8.487], [2.015, 7.936, 8.492], [-1.883, 8.137, 8.521], [-5.987, 4.006, 8.626], [-0.07, 4.061, 9.835], [-3.973, 8.089, 9.81], [-4.055, 11.909, 9.991], [-3.99, 3.956, 10.078], [0.123, 8.062, 10.04], [-3.267, 6.106, 11.108], [-0.527, 2.059, 11.142], [-4.396, 9.872, 11.197], [-0.707, 6.0, 11.268], [-3.456, 1.986, 11.585], [-1.234, 8.778, 12.883], [0.84, 2.401, 12.964], [-3.931, 6.706, 13.248], [-1.645, 2.731, 13.434], [-3.535, 9.089, 13.537], [1.978, 8.385, 13.667], [-0.965, 5.131, 13.551], [-2.87, 11.318, 13.939], [-3.654, 3.374, 14.619], [2.352, 5.437, 14.567], [-0.069, 1.151, 14.837], [-2.003, 7.19, 14.686], [0.572, 3.827, 14.965], [-1.437, 9.774, 15.094], [-2.49, 1.508, 15.718], [-4.456, 7.601, 15.63], [-1.82, 4.167, 15.952], [-3.835, 10.221, 15.974], [-6.218, 6.016, 16.124], [-0.234, 7.893, 16.165], [3.082, 8.161, 16.959], [-2.84, 6.167, 16.765], [0.212, 4.8, 17.135], [-1.862, 10.8, 17.268], [-0.29, 2.456, 17.194], [-2.301, 8.452, 17.262], [-2.666, 2.788, 17.759], [-4.674, 8.756, 17.724], [0.565, 2.186, 19.494], [-1.438, 8.286, 19.554], [-1.805, 2.534, 20.08], [-3.798, 8.556, 19.995], [1.682, 8.216, 20.142], [-4.234, 6.222, 19.999], [-1.141, 4.85, 20.299], [-3.308, 10.838, 20.526]]}}, {"contact_face": "(10-11)", "contact_strains_percent": [-0.8, -3.0], "area_angstrom2": 80.5, "formula": "Ge90Mo24S34", "electron_barrier_eV": 0.68, "hole_barrier_eV": -0.03, "interface_energy_J_per_m2": 0.73, "rough_electron_barriers_at_the_semiconductors_upper_and_lower_faces_from_the_field_in_its_middle_eV": [0.81, 0.55], "k_mesh": [4, 4, 1], "largest_force_eV_per_angstrom": 0.089, "relaxation_settled": true, "thickest_mixed_layer_angstrom": 1.8, "contact_atoms": 58, "contact_atoms_over_3.6_angstrom_from_the_semiconductors": 40, "structure_from_the_learned_potential": {"lattice_angstrom": [[-8.027, -4.013, 0.0], [4.013, -8.027, 0.0], [1.163, 4.926, 39.404]], "species": ["S", "S", "Mo", "Mo", "Mo", "Mo", "Mo", "Mo", "Mo", "Mo", "S", "S", "S", "S", "S", "Mo", "Mo", "S", "S", "S", "Ge", "Ge", "Ge", "Ge", "Ge", "Ge", "Ge", "Ge", "Ge", "Ge", "Ge", "Ge", "Ge", "Ge", "Ge", "Ge", "Ge", "Ge", "Ge", "Ge", "Ge", "Ge", "Ge", "Ge", "Ge", "Ge", "Ge", "Ge", "Ge", "Ge", "Ge", "Ge", "Ge", "Ge", "Ge", "Ge", "Ge", "Ge", "Ge", "Ge", "Ge", "Ge", "Ge", "Ge", "Ge", "Ge", "Ge", "Ge", "Ge", "Ge", "Ge", "Ge", "Ge", "Ge", "Ge", "Ge", "Ge", "Ge", "Ge", "Ge", "Ge", "Ge", "Ge", "Ge", "Ge", "Ge", "Ge", "Ge", "Ge", "Ge", "Ge", "Ge", "Ge", "Ge", "Ge", "Ge", "Ge", "Ge", "Ge", "Ge", "Ge", "Ge", "Ge", "Ge", "Ge", "S", "Ge", "Ge", "Ge", "Ge", "S", "Ge", "S", "S", "Mo", "S", "S", "Mo", "S", "S", "S", "S", "Mo", "Mo", "Mo", "Mo", "Mo", "Mo", "Mo", "Mo", "S", "S", "S", "S", "S", "S", "Mo", "Mo", "S", "S", "S", "S", "Mo", "Mo", "S", "S", "S", "S"], "cartesian_positions_angstrom": [[-1.733, -6.324, -17.597], [-7.788, -4.283, -17.519], [-5.32, -8.372, -17.441], [-3.308, -2.305, -17.422], [0.624, -6.074, -17.142], [-5.374, -4.099, -17.098], [-1.631, -4.089, -16.539], [-3.679, -10.108, -16.383], [-3.629, -5.893, -16.192], [2.298, -7.872, -16.179], [0.772, -3.793, -16.172], [-1.252, -9.921, -15.967], [-1.991, -2.053, -15.279], [-3.98, -8.071, -14.998], [-5.632, -5.239, -15.014], [-3.81, -3.594, -15.021], [2.033, -5.454, -14.988], [0.357, -7.214, -14.842], [-4.351, -11.223, -14.324], [-1.964, -5.016, -14.277], [0.228, -4.352, -13.142], [-3.217, -7.996, -12.716], [-0.637, -7.928, -12.702], [-4.769, -3.965, -12.677], [-7.285, -3.994, -12.437], [0.026, -2.217, -11.63], [-0.064, -9.985, -11.416], [-4.042, -5.999, -11.431], [-0.057, -5.976, -11.329], [-3.885, -9.954, -11.274], [-1.97, -2.012, -10.127], [-6.065, -6.167, -10.02], [2.02, -6.029, -9.998], [-2.065, -5.939, -9.925], [-1.939, -9.947, -9.803], [2.056, -8.059, -8.609], [-6.01, -4.074, -8.582], [-2.028, -3.933, -8.549], [2.002, -4.068, -8.505], [-2.006, -7.931, -8.444], [-8.006, -4.033, -7.136], [-4.029, -4.006, -7.118], [0.053, -8.005, -7.12], [-0.02, -4.009, -7.111], [-4.026, -8.021, -7.066], [0.007, -6.011, -5.68], [0.002, -2.006, -5.683], [-4.011, -10.054, -5.685], [-4.014, -6.002, -5.672], [-4.017, -1.996, -5.691], [-2.007, -2.007, -4.257], [2.007, -6.02, -4.257], [-6.02, -6.02, -4.257], [-2.007, -10.033, -4.257], [-2.007, -6.02, -4.257], [2.007, -8.027, -2.838], [2.007, -4.013, -2.838], [-6.02, -4.013, -2.838], [-2.007, -8.027, -2.838], [-2.007, -4.013, -2.838], [0.0, -4.013, -1.419], [0.0, 0.0, -1.419], [-4.013, -8.027, -1.419], [-4.013, -4.013, -1.419], [0.0, -8.027, -1.419], [0.0, -2.007, 0.0], [-4.013, -10.033, 0.0], [-4.013, -6.02, 0.0], [-4.013, -2.007, 0.0], [0.0, -6.02, 0.0], [2.007, -6.02, 1.419], [-6.02, -6.02, 1.419], [-2.007, -10.033, 1.419], [-2.007, -6.02, 1.419], [-2.007, -2.007, 1.419], [2.007, -4.013, 2.838], [-6.02, -4.013, 2.838], [-2.007, -8.027, 2.838], [-2.007, -4.013, 2.838], [2.007, -8.027, 2.838], [4.013, -8.027, 4.257], [-4.013, -8.027, 4.257], [-4.013, -4.013, 4.257], [0.0, -8.027, 4.257], [0.0, -4.013, 4.257], [-4.025, -10.039, 5.693], [-4.041, -6.024, 5.685], [-3.999, -2.009, 5.668], [0.007, -6.013, 5.678], [0.002, -2.004, 5.699], [-2.016, -6.0, 7.07], [-1.986, -10.095, 7.078], [-2.018, -1.977, 7.124], [1.992, -5.985, 7.142], [-6.03, -6.069, 7.161], [-2.022, -8.055, 8.41], [-1.989, -3.998, 8.522], [1.964, -7.983, 8.556], [-5.944, -4.055, 8.558], [1.94, -4.033, 8.673], [-8.004, -4.059, 9.904], [-0.109, -8.007, 9.913], [-3.944, -8.013, 9.945], [-3.924, -4.159, 10.021], [-0.109, -3.919, 10.118], [-3.977, -10.066, 11.04], [-0.106, -10.057, 11.273], [-0.826, -6.037, 11.301], [-3.416, -6.116, 11.604], [0.093, -1.891, 11.671], [-2.102, -1.481, 12.244], [-2.127, -9.968, 12.972], [0.077, -6.349, 13.464], [-6.007, -4.238, 13.521], [-4.276, -5.856, 14.181], [-4.576, -10.416, 14.186], [-2.494, -4.252, 14.231], [1.666, -8.048, 14.266], [-6.17, -7.351, 14.379], [-0.25, -9.405, 14.659], [-2.936, -7.551, 15.212], [-0.94, -1.595, 15.388], [1.532, -5.573, 15.365], [-4.495, -3.636, 15.502], [-6.568, -5.339, 15.688], [-0.542, -7.311, 15.729], [-2.776, -5.369, 16.358], [3.189, -7.368, 16.371], [-4.907, -7.11, 16.586], [1.098, -9.128, 16.735], [-0.393, -5.101, 16.755], [-2.446, -11.18, 16.826], [-3.214, -3.342, 17.623], [-5.275, -9.31, 17.496], [1.146, -2.414, 17.843], [-0.887, -8.376, 17.898], [-5.093, -4.836, 17.915], [0.91, -6.781, 17.928], [-3.395, -6.503, 18.445], [2.644, -8.453, 18.474], [-5.651, -4.06, 20.198], [0.336, -6.075, 20.21], [-3.937, -5.754, 20.725], [2.08, -7.733, 20.724], [-2.134, -4.17, 20.834], [-4.203, -10.087, 20.706], [-5.82, -7.209, 21.079], [0.258, -9.252, 21.133]]}, "structure_relaxed_in_r2scan": {"lattice_angstrom": [[-8.027, -4.013, 0.0], [4.013, -8.027, 0.0], [1.099, 4.812, 39.24]], "species": ["S", "S", "Mo", "Mo", "Mo", "Mo", "Mo", "Mo", "Mo", "Mo", "S", "S", "S", "S", "S", "Mo", "Mo", "S", "S", "S", "Ge", "Ge", "Ge", "Ge", "Ge", "Ge", "Ge", "Ge", "Ge", "Ge", "Ge", "Ge", "Ge", "Ge", "Ge", "Ge", "Ge", "Ge", "Ge", "Ge", "Ge", "Ge", "Ge", "Ge", "Ge", "Ge", "Ge", "Ge", "Ge", "Ge", "Ge", "Ge", "Ge", "Ge", "Ge", "Ge", "Ge", "Ge", "Ge", "Ge", "Ge", "Ge", "Ge", "Ge", "Ge", "Ge", "Ge", "Ge", "Ge", "Ge", "Ge", "Ge", "Ge", "Ge", "Ge", "Ge", "Ge", "Ge", "Ge", "Ge", "Ge", "Ge", "Ge", "Ge", "Ge", "Ge", "Ge", "Ge", "Ge", "Ge", "Ge", "Ge", "Ge", "Ge", "Ge", "Ge", "Ge", "Ge", "Ge", "Ge", "Ge", "Ge", "Ge", "Ge", "Ge", "S", "Ge", "Ge", "Ge", "Ge", "S", "Ge", "S", "S", "Mo", "S", "S", "Mo", "S", "S", "S", "S", "Mo", "Mo", "Mo", "Mo", "Mo", "Mo", "Mo", "Mo", "S", "S", "S", "S", "S", "S", "Mo", "Mo", "S", "S", "S", "S", "Mo", "Mo", "S", "S", "S", "S"], "cartesian_positions_angstrom": [[-1.768, -6.22, -17.446], [-7.742, -4.169, -17.409], [-5.313, -8.275, -17.308], [-3.301, -2.208, -17.227], [0.578, -5.971, -17.025], [-5.352, -3.926, -16.885], [-1.605, -3.99, -16.347], [-3.609, -10.003, -16.278], [-3.585, -5.747, -15.954], [2.329, -7.73, -16.088], [0.77, -3.733, -16.031], [-1.215, -9.764, -15.78], [-1.883, -1.92, -15.146], [-3.967, -7.993, -14.924], [-5.561, -5.099, -14.799], [-3.724, -3.359, -14.808], [2.07, -5.348, -14.858], [0.368, -7.074, -14.799], [-4.33, -11.093, -14.231], [-2.0, -4.91, -14.078], [0.397, -4.285, -12.972], [-3.221, -7.99, -12.673], [-0.65, -7.857, -12.694], [-4.943, -4.072, -12.59], [-7.418, -3.975, -12.321], [0.016, -2.22, -11.522], [-0.055, -9.98, -11.522], [-4.057, -6.035, -11.374], [-0.059, -5.956, -11.266], [-3.916, -9.914, -11.2], [-2.009, -2.031, -10.107], [-6.06, -6.17, -9.949], [2.001, -6.015, -9.926], [-2.07, -5.937, -9.886], [-1.915, -9.958, -9.825], [2.035, -8.071, -8.594], [-6.001, -4.065, -8.567], [-2.037, -3.936, -8.518], [1.988, -4.061, -8.449], [-1.989, -7.948, -8.454], [-8.013, -4.032, -7.138], [-4.028, -4.012, -7.096], [0.046, -8.001, -7.105], [-0.031, -4.001, -7.081], [-4.012, -8.035, -7.064], [0.004, -6.011, -5.67], [0.002, -1.997, -5.675], [-4.013, -10.057, -5.683], [-4.012, -6.015, -5.669], [-4.02, -1.995, -5.686], [-2.007, -2.007, -4.257], [2.007, -6.02, -4.257], [-6.02, -6.02, -4.257], [-2.007, -10.033, -4.257], [-2.007, -6.02, -4.257], [2.007, -8.027, -2.838], [2.007, -4.013, -2.838], [-6.02, -4.013, -2.838], [-2.007, -8.027, -2.838], [-2.007, -4.013, -2.838], [0.0, -4.013, -1.419], [0.0, 0.0, -1.419], [-4.013, -8.027, -1.419], [-4.013, -4.013, -1.419], [0.0, -8.027, -1.419], [0.0, -2.007, 0.0], [-4.013, -10.033, 0.0], [-4.013, -6.02, 0.0], [-4.013, -2.007, 0.0], [0.0, -6.02, 0.0], [2.007, -6.02, 1.419], [-6.02, -6.02, 1.419], [-2.007, -10.033, 1.419], [-2.007, -6.02, 1.419], [-2.007, -2.007, 1.419], [2.007, -4.013, 2.838], [-6.02, -4.013, 2.838], [-2.007, -8.027, 2.838], [-2.007, -4.013, 2.838], [2.007, -8.027, 2.838], [4.013, -8.027, 4.257], [-4.013, -8.027, 4.257], [-4.013, -4.013, 4.257], [0.0, -8.027, 4.257], [0.0, -4.013, 4.257], [-4.021, -10.038, 5.687], [-4.035, -6.024, 5.674], [-4.0, -2.006, 5.659], [0.009, -6.013, 5.672], [-0.0, -2.005, 5.689], [-2.013, -5.989, 7.052], [-1.985, -10.08, 7.065], [-2.016, -1.969, 7.106], [1.998, -5.987, 7.127], [-6.029, -6.067, 7.133], [-2.018, -8.034, 8.388], [-1.985, -3.988, 8.484], [1.965, -7.981, 8.54], [-5.938, -4.053, 8.515], [1.949, -4.028, 8.647], [-7.992, -4.082, 9.85], [-0.108, -7.988, 9.895], [-3.936, -7.975, 9.908], [-3.923, -4.164, 9.97], [-0.099, -3.933, 10.076], [-3.98, -10.069, 10.986], [-0.138, -10.058, 11.207], [-0.834, -6.032, 11.284], [-3.421, -6.088, 11.565], [0.049, -1.902, 11.608], [-2.154, -1.452, 12.205], [-2.204, -10.036, 12.818], [0.083, -6.347, 13.464], [-6.069, -4.307, 13.503], [-4.283, -5.843, 14.113], [-4.639, -10.442, 14.146], [-2.479, -4.292, 14.259], [1.623, -8.064, 14.246], [-6.115, -7.346, 14.392], [-0.275, -9.43, 14.649], [-2.933, -7.516, 15.187], [-0.974, -1.587, 15.37], [1.508, -5.531, 15.344], [-4.521, -3.664, 15.485], [-6.629, -5.338, 15.672], [-0.564, -7.307, 15.694], [-2.793, -5.371, 16.372], [3.156, -7.369, 16.351], [-4.923, -7.121, 16.59], [1.08, -9.084, 16.708], [-0.4, -5.105, 16.769], [-2.481, -11.193, 16.799], [-3.234, -3.323, 17.604], [-5.338, -9.293, 17.502], [1.13, -2.374, 17.83], [-0.907, -8.329, 17.876], [-5.116, -4.812, 17.892], [0.887, -6.77, 17.984], [-3.415, -6.474, 18.43], [2.593, -8.431, 18.485], [-5.716, -4.093, 20.169], [0.27, -6.083, 20.232], [-4.011, -5.774, 20.711], [1.982, -7.753, 20.758], [-2.2, -4.185, 20.786], [-4.277, -10.141, 20.735], [-5.9, -7.232, 21.031], [0.181, -9.254, 21.212]]}}], "notes_on_the_results": {"notes": ["at hole barriers under 0.02 eV the Fermi level is inside r²SCAN's own valence band, whose holes may hold the barrier up", "in 1 of its 2 cells the two crystals have mixed, so the interface isn't abrupt: the barrier there is that of the mixed layer found, and not of the contact's own crystal and face, and the interface energy includes the heat of that reaction, as far as this thin cell and short search let it go", "the search could add or remove atoms at the chemical potentials given, as if from a reservoir, and the interface energy includes what that gained; had the two crystals been their only source, with pure elements left over, the same cells would give 0.84 J/m², or less if those elements reacted in turn"]}, "run_times": ["structure search with the learned potential PET-MAD, 2 runs (146 to 148 atoms): 466 s each on 16 vCPUs (Intel Xeon).", "r²SCAN relaxation in our DFT code, 2 runs (146 to 148 atoms): 388 to 829 s each on 16 vCPUs (Intel Xeon).", "r²SCAN single point in our DFT code (146 atoms): 294 s on 60 vCPUs (AMD EPYC).", "r²SCAN single point in our DFT code (148 atoms): 180 s on 60 vCPUs (Intel Xeon)."]}